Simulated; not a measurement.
{"formula": "C11H7N5", "space_group": "Cc", "property": "effective masses", "method": {"name": "r²SCAN+rVV10 without spin–orbit coupling or phonons, as the bare bands' conductivity masses, averaged over each edge's carriers at 300 K", "program": "The DFT code and BoltzTraP2 26.3.1"}, "notes": ["A carrier's mass is the harmonic mean over directions.", "The distance to the next band is the least at one k-point, among the states within 0.1 eV of the edge.", "A density-of-states mass gives the effective density of states at 300 K, and can lie under the conductivity mass where a band isn't parabolic.", "Values are capped at 50 mₑ. A heavier mass is only rough, and the interpolation's noise can make it far too light.", "Coordinates of k are in the reciprocal axes of the conventional cell.", "The remaining notes are on the crystal's structure and ground state.", "In a crystal of molecules, the gap in r²SCAN+rVV10 was typically 35 to 45% narrower than by G₀W₀ in our tests."], "structure": {"cell": {"a": 10.009, "b": 14.553, "c": 7.102, "beta": 117.43}, "sites": [["C", "4a", 0, 0.0064, 0], ["C", "4a", 0.0119, 0.1629, 0.495], ["C", "4a", 0.0575, 0.094, 0.0058], ["C", "4a", 0.058, 0.3596, 0.9678], ["C", "4a", 0.0805, 0.0742, 0.5074], ["C", "4a", 0.0944, 0.2483, 0.499], ["C", "4a", 0.165, 0.4235, 0.9749], ["C", "4a", 0.2002, 0.1016, 0.0224], ["C", "4a", 0.2259, 0.0635, 0.5269], ["C", "4a", 0.2848, 0.023, 0.0347], ["C", "4a", 0.3042, 0.4062, 0.9808], ["H", "4a", 0.0229, 0.3081, 0.4741], ["H", "4a", 0.1327, 0.2473, 0.3777], ["H", "4a", 0.1955, 0.2554, 0.6517], ["H", "4a", 0.2474, 0.1693, 0.0273], ["H", "4a", 0.2914, 0.1237, 0.5338], ["H", "4a", 0.3966, 0.03, 0.0475], ["H", "4a", 0.4909, 0.346, 0.4967], ["N", "4a", 0.1463, 0.484, 0.4797], ["N", "4a", 0.2632, 0.4417, 0.4876], ["N", "4a", 0.3598, 0.4924, 0.9878], ["N", "4a", 0.3769, 0.3285, 0.9818], ["N", "4a", 0.4692, 0.1932, 0.461]], "relaxed_in": "r²SCAN+rVV10", "starting_structure": "a measured one from the Crystallography Open Database"}, "values": {"electron_mass_mₑ": 8.4, "electron_masses_by_direction_mₑ": {"at 5° from the normal to the bc plane": 4.7, "at 5° from c": 11, "along b": 19}, "electron_density_of_states_mass_mₑ": 6.3, "effective_density_of_conduction_states_at_300_K_per_cm3": 3.9e+20, "conduction_bottom_at": "Γ", "distance_to_the_next_conduction_band_eV": 0.05, "hole_mass_mₑ": 3.8, "hole_masses_by_direction_mₑ": {"at 6° from c": 1.7, "at 6° from the normal to the bc plane": 5.0, "along b": "over 50"}, "hole_density_of_states_mass_mₑ": 5.9, "effective_density_of_valence_states_at_300_K_per_cm3": 3.6e+20, "valence_top_at": "zone-boundary point k = (0.5, 0.5, 0)", "distance_to_the_next_valence_band_eV": 0.25}, "ground_state": {"method": "r²SCAN+rVV10", "program": "dft", "energy_above_hull_meV_per_atom": 277, "magnetic_order": "none"}, "notes_on_the_results": {"notes": ["Holes, whose edge lies at the zone-boundary point k = (0.5, 0.5, 0): 1.72 mₑ at 6° from c, 4.96 at 6° from the normal to the bc plane and 710 along b, with a harmonic mean of 3.82. Their density-of-states mass, with all bands and valleys, is 5.89 mₑ. At the edge's own wavevector, the next band lies 0.44 eV lower. Among the states within 0.1 eV of the edge, that vertical distance falls to about 0.25 eV.", "The remaining notes are on the crystal's structure and ground state.", "Its volume ends 5% smaller than in the measured structure from which it began. The calculation leaves out thermal and zero-point expansion."], "on_the_method": {"known_error": "We have no test on crystals of molecules or on bands as narrow as its electrons' and holes', whose masses depend strongly on the functional, and whose real carriers often hop as small polarons."}}, "run_times": {"this_property": ["r²SCAN+rVV10 single point with band energies, 6 runs (46 atoms, 24 k-points): from 7 s (bands at 1 k-point) to 79 s (bands at 320 k-points) on 16 vCPUs (AMD EPYC), summing to 4.0 min.", "BoltzTraP2, band interpolation and Boltzmann transport (46 atoms, 5 bands, 300 irreducible k-points): 5 s on 4 vCPUs (AMD EPYC).", "Together these used 65 vCPU-minutes."]}}